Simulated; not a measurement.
{"formula": "K5FeO4", "space_group": "Pbca", "property": "band gap", "method": {"name": "HSE06, without phonons or spin–orbit coupling", "program": "dft", "known_error": "In our tests on 44 magnetic insulators of 3d metals, HSE06 missed the measured gap, mostly an edge of absorption, by 0.7 eV on average, and was usually too wide."}, "notes": ["Excitations within a partly filled d shell can absorb light far below this gap.", "The remaining notes are on the crystal's structure and ground state.", "r²SCAN+U can choose the wrong magnetic order, or give one to a crystal that really has none."], "caution": "The crystal's structure or ground state is in some doubt; see the notes after the results.", "structure": {"cell": {"a": 6.683, "b": 20.321, "c": 11.23}, "sites": [["K", "8c", 0.0758, 0.1332, 0.2033], ["K", "8c", 0.0764, 0.0016, 0.648], ["K", "8c", 0.0844, 0.0661, 0.9347], ["K", "8c", 0.1086, 0.6751, 0.8305], ["K", "8c", 0.1155, 0.7469, 0.0898], ["Fe", "8c", 0.1791, 0.1245, 0.4648], ["O", "8c", 0.1046, 0.6172, 0.0459], ["O", "8c", 0.2039, 0.5513, 0.3847], ["O", "8c", 0.239, 0.7038, 0.3848], ["O", "8c", 0.2464, 0.6275, 0.6294]], "relaxed_in": "r²SCAN+U (U = 2.5 eV on Fe)", "starting_structure": "a calculated one from the Materials Project"}, "values": {"band_gap_eV": 3.37, "gap_type": "direct", "valence_top_at": "Γ", "conduction_bottom_at": "Γ", "least_direct_gap_eV": 3.37, "sizes_of_the_largest_moments_within_atomic_spheres_μB": {"Fe": 3.75, "O": 0.18}}, "ground_state": {"method": "r²SCAN+U", "program": "dft", "energy_above_hull_meV_per_atom": 0, "band_gap_eV": 2.48, "magnetic_order": "antiferromagnetic", "kind_of_order_is_decided_in_this_method": false}, "notes_on_the_results": {"notes": ["The remaining notes are on the crystal's structure and ground state.", "The magnetic order is undecided, since the lowest states are too close to rank with confidence."]}, "run_times": {"this_property": ["HSE06 single point with band energies (80 atoms, 4 k-points, bands at 1 k-point, spin-polarised): 4.6 min on 32 vCPUs (Intel Xeon)."]}}